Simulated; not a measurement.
{"formula": "Sm2Si2O7", "space_group": "P2_1/c", "property": "orbital make-up of the electronic states", "method": {"name": "r²SCAN, with Löwdin's projections of the states", "program": "our DFT code", "known_error": "In our tests on 61 crystals, our DFT code and VASP agreed within 0.05 eV on a centre and 1 point on a share nine times in ten, but another choice of orbitals often changes a share by 10 to 60% of itself, and typically moves a centre by 0.1 eV, or by 0.3 for an early metal's d and 0.7 for a metal's p."}, "notes": ["Our DFT code projects the states on free atoms' orbitals, made orthogonal by Löwdin's method, and our own script averages over energy, so counts and shares are approximate.", "A shell's centre is the mean energy of the middle 80% of its filled states, over all its element's atoms, and its marks are the means around their 10% and 90% points. Its count includes its share of the bonds, so a formally empty shell has one too.", "What a shell has below the lowest energy that is counted, as in the 2s bands of N, O and F, is left out, so its count can be short.", "Energies are from the valence-band top, and states are counted down to −12 eV. A shell may have gaps between its marks, so its centre is a mean and needn't be a level. Weight in a distant band can pull a mark far out, and the centre too.", "The shares of the highest filled and the lowest empty state are means over any states that are degenerate with them. Those within 0.3 eV can differ, since a flatter band nearby can outweigh that state.", "The rest of the states lies in shells that aren't named, such as most elements' outer s, or in no orbital, as between the atoms. Most metals' empty p shells aren't projected on, so their neighbours' counts and shares take in part of that weight.", "The d shell of Sm is wide enough to take in part of the neighbours' states, so its weight in the filled states can be too high.", "The remaining notes are on the crystal's structure and ground state.", "The measured crystal that matches it was made under high pressure, and may be only metastable at normal pressure.", "Sm is calculated as trivalent, with its 4f electrons held in the core, so their moment and levels are left out. Its PAW file is pslibrary's, regenerated with an added f projector that was set by agreement with VASP.", "Sm's empty 4f level may really lie below the conduction band, and narrow the gap.", "The gap in r²SCAN is usually too narrow, unless a real 4f level lies inside it."], "structure": {"cell": {"a": 6.598, "b": 6.68, "c": 12.616, "beta": 107.96}, "sites": [["Sm", "4e", 0.029, 0.107, 0.3616], ["Sm", "4e", 0.355, 0.1832, 0.1565], ["Si", "4e", 0.2075, 0.5746, 0.3909], ["Si", "4e", 0.396, 0.6746, 0.085], ["O", "4e", 0.0026, 0.7198, 0.3339], ["O", "4e", 0.1617, 0.1084, 0.9621], ["O", "4e", 0.2234, 0.009, 0.5488], ["O", "4e", 0.2932, 0.5054, 0.2891], ["O", "4e", 0.2965, 0.6703, 0.654], ["O", "4e", 0.3772, 0.0863, 0.3424], ["O", "4e", 0.4051, 0.7148, 0.4691]], "relaxed_in": "r²SCAN", "starting_structure": "a measured one from the Crystallography Open Database"}, "values": {"filled_shells": {"Sm 5d": {"electrons_per_atom": 1.1, "centre_eV": -2.91, "lower_mark_eV": -5.1, "upper_mark_eV": -1.1}, "Si 3p": {"electrons_per_atom": 0.9, "centre_eV": -4.13, "lower_mark_eV": -6.1, "upper_mark_eV": -2.2}, "O 2p": {"electrons_per_atom": 5.0, "centre_eV": -2.45, "lower_mark_eV": -5.2, "upper_mark_eV": -0.6}}, "shares_within_0.3_eV_of_the_valence_band_top_percent": {"O 2p": 95, "Sm 5d": 2, "Si 3p": 1, "the rest": 2}, "shares_within_0.3_eV_of_the_conduction_band_bottom_percent": {"Sm 5d": 83, "O 2p": 9, "Si 3p": 3, "the rest": 5}, "shares_of_the_highest_filled_state_percent": {"O 2p": 96, "Sm 5d": 2, "Si 3p": 1, "the rest": 2}, "shares_of_the_lowest_empty_state_percent": {"Sm 5d": 82, "O 2p": 9, "Si 3p": 3, "the rest": 6}}, "ground_state": {"method": "r²SCAN", "program": "our DFT code", "energy_above_hull_meV_per_atom": 0, "magnetic_order_without_4f_moments": "none"}, "run_times": {"this_property": ["Our DFT code, r²SCAN single point with density of states (44 atoms, 48 k-points, 405-point k-mesh for the density of states): 3.1 min on 16 vCPUs (Intel Xeon)."]}}